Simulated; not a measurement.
{"formula": "Ba5Tm8Zn4O21", "space_group": "I4/m", "property": "large polarons", "method": {"name": "r²SCAN, by Fröhlich's model and Feynman's solution of it, from the band masses, the Born charges and the vibrations at Γ", "program": "our DFT code", "known_error": "In our tests on six simple semiconductors and halides, the electrons' coupling lay within 20% of the value that follows from measurements in five (listed by Devreese, arXiv:cond-mat/0004497) and was half of it in CuCl (whose measured phonon we took from memory), and holes, edges of d or f bands and compounds of Pb, Bi or Po weren't tested; none of those tests used our PAW files with 4f in the core."}, "notes": ["With 4f held in the core, the band edges are those of the other electrons, and the real crystal may have a 4f level between them.", "Masses are in electron masses, at the polar phonons' energy from each band edge, and α is the Fröhlich coupling. The model leaves out short-range forces, which can trap a carrier whatever its α.", "Here k is in the reciprocal vectors of the cell that is given.", "The remaining notes are on the crystal's structure and ground state.", "Tm is calculated as trivalent, with its 4f electrons held in the core, so their moment and levels are left out. Its PAW file is pslibrary's, regenerated with an added f projector that was set by agreement with VASP.", "Tm's empty 4f level may really lie below the conduction band, and narrow the gap.", "The gap in r²SCAN is usually too narrow, unless a real 4f level lies inside it."], "structure": {"cell": {"a": 13.587, "c": 5.64}, "sites": [["Ba", "2a", 0, 0, 0], ["Ba", "8h", 0.1402, 0.4637, 0], ["Tm", "8h", 0.1683, 0.7524, 0], ["Tm", "8h", 0.3579, 0.5881, 0], ["Zn", "8h", 0.0404, 0.2492, 0], ["O", "2b", 0, 0, 0.5], ["O", "8h", 0.0395, 0.6301, 0], ["O", "16i", 0.0486, 0.8228, 0.2508], ["O", "16i", 0.1484, 0.2569, 0.2489]], "relaxed_in": "r²SCAN", "starting_structure": "a measured one from the Crystallography Open Database"}, "values": {"electron_frohlich_coupling": 4.27, "electron_polaron_binding_meV": 275, "electron_polaron_mass_m_e": null, "hole_frohlich_coupling": 3.64, "hole_polaron_binding_meV": 232, "hole_polaron_mass_m_e": null, "mean_longitudinal_polar_phonon_meV": 61}, "ground_state": {"method": "r²SCAN", "program": "our DFT code", "energy_above_hull_meV_per_atom": 0, "magnetic_order_without_4f_moments": "none"}, "notes_on_the_results": {"notes": ["ε∞ is 4.14 and ε₀ is 18.0, and 1/ε∞ − 1/ε₀, as a mean over directions, is 0.186. The longitudinal polar modes that screen most lie between 50 and 73 meV.", "Electrons, at the zone-boundary point k = (0.5, 0.5, 0): the conductivity mass is 2.2, and α uses ⟨√m⟩² = 2.3. Summed over the polar modes, α is 4.27, and with a mean phonon of 60 meV the length √(ħ/2mω) is 5.3 Å. The polaron is bound by 275 meV, and its mass is 8.8. With the band's anisotropy, the coupling adds to the polaron's mass, to first order, as α = 5.62 would in a round band. By direction and band, the masses run from about 0.94 to 10 or more, so one mass stands for them only roughly. The polaron's mass counts as no value, since at so strong a coupling it rises steeply with any error in α, and the carrier may trap itself.", "Holes, at the zone-boundary point k = (1, 0, 0): the conductivity mass is 1.4, and α uses ⟨√m⟩² = 1.7. Summed over the polar modes, α is 3.64, and with a mean phonon of 60 meV the length √(ħ/2mω) is 6.2 Å. The polaron is bound by 232 meV, and its mass is 4.6. With the band's anisotropy, the coupling adds to the polaron's mass, to first order, as α = 5.27 would in a round band. By direction and band, the masses run from about 0.47 to 6.8 or more, so one mass stands for them only roughly. The band is no ellipsoid, and by a rough estimate its warping could change the polaron's mass by over a fifth. So the polaron's mass counts as no value.", "Each band within 0.12 eV of an edge is calculated out to 0.4 Å⁻¹ from it, and interpolated smoothly between the calculated directions. The conductivity mass is from the carriers' mean squared speed in those bands, by Boltzmann's weights. Their kT is set to two fifths of the phonons' energy, so that a parabolic band's current would be carried at that energy.", "For the coupling and the range of masses, a band is taken as a parabola in each direction, which understates α and the polaron's mass where it flattens further out. Where it doesn't reach the phonons' energy, the parabola is fitted where it comes nearest to that, and is rough. In the coupling, a split-off band counts by its Boltzmann factor at 300 K, or is left out if it's over 0.04 eV away and flat in some direction. A polaron's mass is the conductivity mass times the factor that Feynman's whole solution gives for the ellipsoid that best fits its band."]}, "run_times": {"this_property": ["Our DFT code, r²SCAN DFPT Γ-point phonons, permittivity and Born charges with their ground state (38 atoms, 24 k-points, 24-point k-mesh for the field's response in a reduced basis): 26 min on 16 vCPUs (AMD EPYC).", "Our DFT code, r²SCAN single point with band energies, 2 runs (38 atoms, 24 k-points): 48 s (bands at 49 k-points) and 78 s (bands at 91 k-points) on 16 vCPUs (Intel Xeon).", "Our DFT code, r²SCAN single point with band energies (38 atoms, 24 k-points, bands at 169 k-points): 2.5 min on 16 vCPUs (Intel Xeon).", "Together these used 8.1 vCPU-hours."]}}